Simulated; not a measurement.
{"formula": "NiFe2O4", "space_group": "Imma", "property": "relaxed structure and formation energy", "method": {"name": "r²SCAN+U (U = 2.4 eV on Ni and 2.5 eV on Fe)", "program": "dft", "known_error": "On oxides and halides with a U in our tests, it missed measured formation enthalpies by 0.03 eV per atom and volumes by 1% on average. Its competing phases and elements may have used any of our builds. Put on one zero, their energies agreed within 0.13 meV per atom in nine of ten, but about one magnetic run in fifty ended in another state."}, "notes": ["A learned potential took the relaxation's first steps, and DFT finished it. No distortion of lower symmetry was looked for, except any that an order of spins or orbitals brings, so the crystal may be unstable against one.", "The hull is built from a list of measured and predicted phases of these elements, in the same method. Most of those were relaxed by a learned potential and then loosely by DFT, which in a few left the potential's cell as it was.", "The energies of the metals with a U, and of O₂, F₂ and Cl₂, each have a shift that is fitted to measured formation enthalpies.", "A label such as Fe1 counts that element's sites, in the structure's order.", "The formation energy is relative to Ni's fitted energy, Fe's fitted energy and O₂'s fitted energy.", "The relaxed crystal is itself among the listed phases, one from the Materials Project.", "In our tests on oxides, the gap in r²SCAN with a U missed measured ones by 0.5 eV on average, and was about as often too wide as too narrow.", "r²SCAN+U can choose the wrong magnetic order, or give one to a crystal that really has none."], "values": {"formation_energy_eV_per_atom": -1.598, "energy_above_hull_meV_per_atom": 0, "band_gap_eV": 1.7, "gap_is_direct": false, "least_direct_gap_eV": 2.35, "density_g_per_cm3": 5.34, "volume_Å3_per_atom": 10.42, "magnetic_order": "ferrimagnetic", "kind_of_order_is_decided_in_this_method": true, "net_moment_μB_per_formula_unit": 2.0, "dimensions_of_bonding": 3, "is_polar": false, "nearest_neighbours_Å": {"Fe–O": 1.88, "Ni–O": 2.06}, "neighbours": {"Ni": "6 O (4 at 2.06 and 2 at 2.07 Å) [NiO₆ octahedron, angles 86 to 94°]", "Fe1": "6 O (2 at 2.01 and 4 at 2.03 Å) [FeO₆ octahedron, angles 86 to 94°]", "Fe2": "4 O (2 at 1.88 and 2 at 1.90 Å) [FeO₄ tetrahedron]", "O1": "3 Fe (1 at 1.90 and 2 at 2.03 Å) and 1 Ni at 2.07 Å", "O2": "2 Fe at 1.88 and 2.01 Å and 2 Ni at 2.06 Å"}, "shortest_distances_of_other_pairs_Å": {"Ni–Ni": 2.95, "Ni–Fe": 2.95, "Fe–Fe": 2.97}, "lowest_mixture_of_other_formulas": [{"formula": "Fe2O3", "space_group": "R-3c", "share_of_atoms": 0.714, "formation_energy_eV_per_atom": -1.703, "structure_is_from": "the Materials Project"}, {"formula": "NiO", "space_group": "Fm-3m", "share_of_atoms": 0.286, "formation_energy_eV_per_atom": -1.234, "structure_is_from": "the Materials Project"}], "energy_above_that_mixture_meV_per_atom": -29}, "measured": ["Measured on NiFe2O4 (trevorite, Fd-3m): density 5.37 g/cm³ (X-ray).", "Measured on NiFe2O4 (spinel, Fd-3m): density 5.38 g/cm³ (298 K).", "Measured on NiFe2O4 (Fd-3m): formation enthalpy -1081.1 kJ/mol.", "Measured on NiFe2O4 (trevorite, Fd-3m): formation enthalpy -1070.5 kJ/mol (298 K).", "Measured on NiFe2O4 (alloy, Fd-3m): formation enthalpy -1071 kJ/mol (298.15 K, assessed experimental thermochemistry).", "Measured on NiFe2O4 (spinel, Fd-3m): saturation moment per atom 0.329 μB (low temperature).", "Measured on NiFe2O4 (inverse spinel, Fd-3m): saturation moment per atom 0.329 μB (0 K).", "Measured on NiFe2O4 (inverse spinel, Fd-3m): saturation moment per atom 0.329 μB (extrapolated to 0 K)."], "structure": {"cell": {"a": 5.931, "b": 5.904, "c": 8.333}, "sites": [["Ni", "4a", 0, 0, 0], ["Fe", "4c", 0.25, 0.25, 0.25], ["Fe", "4e", 0, 0.25, 0.6211], ["O", "8h", 0, 0.0145, 0.2481], ["O", "8i", 0.2411, 0.25, 0.0095]], "relaxed_in": "r²SCAN+U (U = 2.4 eV on Ni and 2.5 eV on Fe)", "before_relaxation": {"source": "a calculated one from the Materials Project", "space_group": "Imma", "cell": {"a": 5.878, "b": 5.881, "c": 8.26}, "sites": [["Ni", "4a", 0, 0, 0], ["Fe", "4c", 0.25, 0.25, 0.25], ["Fe", "4e", 0, 0.25, 0.6225], ["O", "8h", 0, 0.0135, 0.2477], ["O", "8i", 0.2404, 0.25, 0.0084]]}}, "notes_on_the_results": {"notes": ["Through its 6 O, Ni shares edges with 2 Ni and 4 Fe, and corners with 6 Fe. Through its 6 O, Fe1 shares edges with 4 Ni and 2 Fe, and corners with 6 Fe (Fe–O–Fe 124°). Through its 4 O, Fe2 shares corners with 6 Ni and 6 Fe (Fe–O–Fe 124°).", "Learned potentials relaxed some other structures of this formula and put them higher, and DFT didn't calculate them. The nearest is in space group Fd-3m, and is estimated to lie about 95 meV per atom higher.", "Occupations of the d shells' natural orbitals, out of 1 for each spin, with U = 2.5 eV on Fe and 2.4 eV on Ni: Ni, majority 1.00 × 3, 0.99 × 2 and minority 1.00, 0.99 × 2, 0.16 × 2; Fe1, majority 1.00 × 3, 0.99 × 2 and minority 0.28, 0.27, 0.09 × 2, 0.08; Fe2, majority 0.99 × 5 and minority 0.22, 0.21, 0.20, 0.13 × 2.", "The band gap runs from the top of the valence bands at Γ in the majority spin to the bottom of the conduction bands at Γ in the other. The least direct gap within one spin lies at Γ."]}, "run_times": {"relaxation_and_ground_state": ["r²SCAN+U single point, 23 runs: from 10 s (14 atoms, 4×4×4 k-mesh, spin-polarised, light settings) to 32 s (28 atoms, 36 k-points, spin-polarised, light settings) on 4 vCPUs, summing to 7.0 min.", "r²SCAN+U single point (14 atoms, 300 k-points, spin-polarised): 9 s on 16 vCPUs (AMD EPYC).", "r²SCAN+U relaxation (14 atoms, 4×4×4 k-mesh, spin-polarised, 5 steps): 22 s on 4 vCPUs (AMD EPYC 9R45).", "r²SCAN+U relaxation (14 atoms, 4×4×4 k-mesh, spin-polarised, 6 steps): 12 s on 16 vCPUs (Intel Xeon Platinum 8488C).", "r²SCAN+U single point with band energies, 2 runs (14 atoms, 300 k-points, spin-polarised): 32 s (bands at 93 k-points) and 39 s (bands at 4 k-points) on 4 vCPUs.", "Together these used 40 vCPU-minutes."]}}